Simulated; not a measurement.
{"formula": "Sc2Hf4Sn3N3", "space_group": "C2/c", "property": "plasma frequency and Fermi velocity", "method": {"name": "r²SCAN", "program": "The DFT code and BoltzTraP2 26.3.1", "known_error": "In our tests on 28 metals, its plasma frequencies missed the measured ones by 13% in the median and were mostly too high, most of all in the magnets Fe and FeSn, at 1.7 and 2.6 times the measured."}, "notes": ["The sums over the Fermi surface are at 300 K, without spin–orbit coupling. The plasma frequency is Drude's, unscreened. All electrons are taken to have one mean free path λ, which isn't calculated. Correlations that make electrons heavier are left out."], "caution": "Some of these results are doubtful; see the notes after them.", "structure": {"cell": {"a": 9.822, "b": 5.675, "c": 14.737, "beta": 102.84}, "sites": [["Sc", "8f", 0.0529, 0.0815, 0.9141], ["Hf", "8f", 0.1113, 0.413, 0.0841], ["Hf", "8f", 0.2239, 0.4181, 0.4158], ["Sn", "4e", 0, 0.5815, 0.25], ["Sn", "8f", 0.1678, 0.0842, 0.2507], ["N", "4c", 0.25, 0.25, 0], ["N", "8f", 0.0843, 0.2528, 0.5]], "relaxed_in": "r²SCAN", "starting_structure": "a calculated one from the Open Quantum Materials Database"}, "values": {"plasma_frequency_eV": 4.31, "rms_fermi_velocity_1e5_m_per_s": 5.67, "resistivity_times_mean_free_path_1e-16_ohm_m2": 16.6, "lowest_plasma_frequency_eV": 2.98, "highest_plasma_frequency_eV": 4.86, "resistivity_times_mean_free_path_along_best_axis_1e-16_ohm_m2": 13.9, "resistivity_times_mean_free_path_along_worst_axis_1e-16_ohm_m2": 26.5}, "ground_state": {"method": "r²SCAN", "program": "dft", "energy_above_hull_meV_per_atom": 64, "magnetic_order": "none"}, "notes_on_the_results": {"notes": ["The plasma frequency is 4.86 eV along b, 4.81 at 2° from a and 2.98 at 2° from the normal to the ab plane, with a root mean square of 4.31. On their own k-mesh, these sums have 0.37 states per eV and atom at the Fermi level.", "The resistivity times λ is 13.9 × 10⁻¹⁶ Ω m² along b, 14.0 at 4° from a and 26.5 at 4° from the normal to the ab plane, with a harmonic mean of 16.6.", "A check of the slopes at some points suggests that the interpolation makes the plasma frequency about 3% too low."]}, "run_times": {"this_property": ["r²SCAN single point with band energies, 19 runs (24 atoms, 120 k-points): from 41 s (bands at 57 k-points) to 8.5 min (bands at 1,201 k-points) on 16 vCPUs, summing to 91 min.", "BoltzTraP2, band interpolation and Boltzmann transport, 5 runs (24 atoms, 9 bands): from 4 s (57 irreducible k-points) to 71 s (2,913 irreducible k-points) on 4 vCPUs, summing to 97 s.", "BoltzTraP2, band interpolation and Boltzmann transport (24 atoms, 9 bands, 8,408 irreducible k-points): 3.8 min on 32 vCPUs (Intel Xeon).", "Together these used 26 vCPU-hours."]}}